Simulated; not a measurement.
{"series": "Wet etching by water, with 3 further water molecules: Al(OH)₂(H₂O) bound to an element of group V", "what_changes": "the group that leaves", "about": "These values are gathered from the members' own records, and the series may have further members that aren't given here. A pair of members is compared in the methods that have both. The methods disagree on it if two put it in opposite orders, each by more than any stated margin, and it's otherwise too close to tell if one is within that margin. Signs are counted likewise. A percentage is null where the mean size is within the margin. Agreement between methods doesn't show that they're right.", "quantities": [{"quantity": "the free-energy barrier at 25 °C, in kJ/mol, as the largest rise from the separate reactants, their complex or an intermediate", "methods_and_checks": ["Each cluster is a free molecule, whose name gives the bond that breaks after a dash, or as atoms 1 and 2 of its SMILES, and one step's rate isn't a film's etch rate. The functionals' values are def2-TZVPD single points by PySCF 2.15.1, in SMD water unless another continuum is named, on B3LYP-D4's structures, which a learned potential proposed, and with B3LYP-D4's vibrations. Any CCSD(T) is Psi4 1.11's DLPNO, with MP2's correction to the basis limit and ωB97M-V's solvation. The separate reactants are the cluster alone, and the etchant with its waters, each at 1 mol/L but for water, which is pure. Every method's barrier is along the path whose top is the lowest found by ωB97M-V, though it may start from a minimum beside that path, and every method's highest free energy is on that same path, which needn't be the lowest by the other methods. These calculations missed their check against measurements. ωB97M-V's barriers are 13 kJ/mol (17%) off on average for molecules in water, and order 49 of 53 clearly different pairs rightly, but its differences are about as far off as the measured ones are large. Against films' etch rates it's 27 kJ/mol (30%) off for Si, Ge and their compounds, and 44 (54%) too low for metals' oxides. It orders only 24 of 35 clear pairs of films rightly, and wrongly makes nitride faster than silica in dilute HF, and Ge slower than Si in H₂O₂.", "A metal starts with at most four neighbours here, fewer than it has in many solids, and so may react far more easily than its film. Its levels include its uptake of water, which is taken to be fast, so they aren't like for like with a nonmetal's. It can take up only the case's own few waters, which it shares with any second metal, so it may still have too few."], "members": [{"member": "Al(OH)₂(H₂O)–NH₂", "note": "Hydrolysis. The cluster's form has NH₃(Al) and OH(Al) in place of the named form's NH₂(Al) and OH₂(Al), since none was found that is clearly lower by ωB97M-V.", "ωB97M-V": 34.3, "PBE0-D3(BJ)": 31.9, "r²SCAN-D4": 27.2, "LC-ωPBE-D3(BJ)": 38.8, "CCSD(T)": 39.7, "ωB97M-V in C-PCM": 27.2}, {"member": "Al(OH)₂(H₂O)–PH₂", "note": "Hydrolysis.", "ωB97M-V": 47.4, "CCSD(T)": 51.4}, {"member": "Al(OH)₂(H₂O)–AsH₂", "note": "Hydrolysis.", "ωB97M-V": 36.7, "PBE0-D3(BJ)": 42.0, "r²SCAN-D4": 35.2, "LC-ωPBE-D3(BJ)": 44.8, "ωB97M-V in C-PCM": 41.7}, {"member": "Al(OH)₂(H₂O)–SbH₂", "note": "Hydrolysis.", "ωB97M-V": 19.6, "PBE0-D3(BJ)": 27.1, "r²SCAN-D4": 21.9, "LC-ωPBE-D3(BJ)": 29.7, "ωB97M-V in C-PCM": 26.5}]}, {"quantity": "the path's highest free energy above the separate reactants at 25 °C, in kJ/mol", "methods_and_checks": ["Each cluster is a free molecule, whose name gives the bond that breaks after a dash, or as atoms 1 and 2 of its SMILES, and one step's rate isn't a film's etch rate. The functionals' values are def2-TZVPD single points by PySCF 2.15.1, in SMD water unless another continuum is named, on B3LYP-D4's structures, which a learned potential proposed, and with B3LYP-D4's vibrations. Any CCSD(T) is Psi4 1.11's DLPNO, with MP2's correction to the basis limit and ωB97M-V's solvation. The separate reactants are the cluster alone, and the etchant with its waters, each at 1 mol/L but for water, which is pure. Every method's barrier is along the path whose top is the lowest found by ωB97M-V, though it may start from a minimum beside that path, and every method's highest free energy is on that same path, which needn't be the lowest by the other methods. These calculations missed their check against measurements. ωB97M-V's barriers are 13 kJ/mol (17%) off on average for molecules in water, and order 49 of 53 clearly different pairs rightly, but its differences are about as far off as the measured ones are large. Against films' etch rates it's 27 kJ/mol (30%) off for Si, Ge and their compounds, and 44 (54%) too low for metals' oxides. It orders only 24 of 35 clear pairs of films rightly, and wrongly makes nitride faster than silica in dilute HF, and Ge slower than Si in H₂O₂.", "A metal starts with at most four neighbours here, fewer than it has in many solids, and so may react far more easily than its film. Its levels include its uptake of water, which is taken to be fast, so they aren't like for like with a nonmetal's. It can take up only the case's own few waters, which it shares with any second metal, so it may still have too few."], "members": [{"member": "Al(OH)₂(H₂O)–NH₂", "ωB97M-V": 34.3, "PBE0-D3(BJ)": 31.9, "r²SCAN-D4": 26.2, "LC-ωPBE-D3(BJ)": 38.8, "CCSD(T)": 39.7, "ωB97M-V in C-PCM": 27.2}, {"member": "Al(OH)₂(H₂O)–PH₂", "ωB97M-V": 33.8, "CCSD(T)": 40.5}, {"member": "Al(OH)₂(H₂O)–AsH₂", "ωB97M-V": 25.1, "PBE0-D3(BJ)": 20.3, "r²SCAN-D4": 12.5, "LC-ωPBE-D3(BJ)": 30.5, "ωB97M-V in C-PCM": 18.4}, {"member": "Al(OH)₂(H₂O)–SbH₂", "ωB97M-V": 9.3, "PBE0-D3(BJ)": 7.0, "r²SCAN-D4": 0.8, "LC-ωPBE-D3(BJ)": 16.7, "ωB97M-V in C-PCM": 4.5}]}, {"quantity": "the free energy of the whole reaction with the neutral reagent, between separate molecules with no explicit water at 25 °C, in kJ/mol", "methods_and_checks": ["Each cluster is a free molecule, whose name gives the bond that breaks after a dash, or as atoms 1 and 2 of its SMILES, and one step's rate isn't a film's etch rate. The functionals' values are def2-TZVPD single points by PySCF 2.15.1, in SMD water unless another continuum is named, on B3LYP-D4's structures, which a learned potential proposed, and with B3LYP-D4's vibrations. Any CCSD(T) is Psi4 1.11's DLPNO, with MP2's correction to the basis limit and ωB97M-V's solvation. The separate reactants are the cluster alone, and the etchant with its waters, each at 1 mol/L but for water, which is pure.", "Against eight measured equilibria, ωB97M-V's net reactions are 28 kJ/mol (109%) too favourable for the four in which HF replaces a borate's OH, and 6 (47%) off on average for the rest."], "members": [{"member": "Al(OH)₂(H₂O)–NH₂", "note": "The form of [NH2][Al]([OH])([OH])<-[OH2] that is used has NH₃(Al) and OH(Al) in place of the named form's NH₂(Al) and OH₂(Al), since none was found that is clearly lower by ωB97M-V.", "ωB97M-V": 25.0, "r²SCAN-D4": 26.3, "LC-ωPBE-D3(BJ)": 30.5, "CCSD(T)": 25.6, "ωB97M-V in C-PCM": 25.1}, {"member": "Al(OH)₂(H₂O)–PH₂", "ωB97M-V": -95.0, "PBE0-D3(BJ)": -80.6, "r²SCAN-D4": -92.2, "LC-ωPBE-D3(BJ)": -86.0, "CCSD(T)": -93.1, "ωB97M-V in C-PCM": -97.5}, {"member": "Al(OH)₂(H₂O)–AsH₂", "ωB97M-V": -86.1, "PBE0-D3(BJ)": -73.0, "r²SCAN-D4": -85.3, "LC-ωPBE-D3(BJ)": -78.1, "CCSD(T)": -84.4, "ωB97M-V in C-PCM": -84.5}, {"member": "Al(OH)₂(H₂O)–SbH₂", "ωB97M-V": -87.1, "PBE0-D3(BJ)": -72.1, "r²SCAN-D4": -87.2, "LC-ωPBE-D3(BJ)": -78.2, "CCSD(T)": -83.8, "ωB97M-V in C-PCM": -84.8}]}]}